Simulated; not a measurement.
{"formula": "CdZn4Te4Se", "space_group": "Imm2", "property": "point defect", "of": {"defect": "Cd on Zn's site", "site": ["Zn", "4d", 0, 0.2029, 0.0334]}, "method": {"name": "r²SCAN+rVV10 supercell at one k-point, searched from several starting structures in PBEsol, corrected for its size, and set against HSE06's band edges", "program": "VASP 6.6.1, with our DFT code for the band edges and the permittivity, and pydefect 0.10.1 for the correction"}, "notes": ["An electron that might trap itself beside it wasn't sought. Only the nearest neighbours are listed, so longer bonds may be left out.", "The remaining notes are on the crystal's structure and ground state.", "The gap in r²SCAN+rVV10 is typically 20 to 30% too narrow, by our tests.", "With spin–orbit coupling a gap in r²SCAN+rVV10 is usually too narrow, so it needn't be nearer the real one than the gap without."], "caution": "Some of these results are doubtful; see the notes after them.", "structure": {"cell": {"a": 4.304, "b": 21.417, "c": 6.097}, "sites": [["Cd", "2a", 0, 0, 0], ["Zn", "4d", 0, 0.2029, 0.0334], ["Zn", "4d", 0, 0.4032, 0.0313], ["Te", "4d", 0, 0.1029, 0.2845], ["Te", "4d", 0, 0.3027, 0.2844], ["Se", "2b", 0, 0.5, 0.2459]], "relaxed_in": "r²SCAN+rVV10", "starting_structure": "a calculated one, made by putting other elements into a structure from the Materials Project or the Crystallography Open Database and relaxing it with the learned potential PET-OMat"}, "values": {"host_band_gap_eV": 2.03, "stable_charges": [0], "transition_levels": [], "formation_energy_with_fermi_level_at_valence_band_top_eV": {"0": 0.1}, "formation_energy_with_fermi_level_in_mid_gap_eV": 0.1, "growth_for_these_energies": {"favours_the_defect": "most", "chemical_potentials_from_elements_at_0_K_eV": {"Cd": 0.0, "Zn": -0.04}, "in_equilibrium_with": ["the phases into which the crystal would decompose, in its place", "solid CdTe from the Materials Project", "solid ZnTe from the Materials Project"]}}, "ground_state": {"method": "r²SCAN+rVV10", "program": "our DFT code", "energy_above_hull_meV_per_atom": 13, "magnetic_order": "none"}, "notes_on_the_results": {"notes": ["Charges from +2 to −2 were calculated, in a supercell of 50 atoms whose images lie 10.5 Å apart. There, at one mean-value k-point, away from Γ, VASP relaxed 18 defect structures with PBEsol, and then, with r²SCAN+rVV10, the best at each charge that the defect held. A relaxation stops, often at its first step in the second functional, once it is predicted to gain under 4 meV more in the first or 8 meV in the second, and that gain is counted. One that runs out of steps may have up to 50 meV left. The size correction (after Kumagai and Oba) uses a static permittivity of 10.3. Of two sites it is on the one that is lowest at a charge of 0, by 0.02 eV in PBEsol. Its other charges were started only there, and on another site its levels may differ.", "Aligned by the mean electrostatic potential, HSE06's valence-band top lies 0.26 eV below r²SCAN+rVV10's, and its conduction-band bottom 0.22 eV above r²SCAN+rVV10's, whose gap is 1.55 eV with the supercell's settings. These values leave out spin–orbit coupling, which narrows the ground state's gap by 0.23 eV. Unless it is said below, a deep level stays put while those edges move, so its depth changes by that edge's shift.", "The defect is neutral at every Fermi level, with no level in the gap.", "At a charge of 0, it has 4 Te at 2.78 Å, where Zn had 4 Te at 2.63 Å.", "These energies put the crystal 13 meV per atom above its competing phases of other formulas, which is within the functional's error, so it is taken as level with them, which narrows the chemical potentials' range or fixes them.", "With the Fermi level at the valence-band top, the formation energy is 2.34 eV at a charge of +2. By these runs that charge is never stable, and in a larger cell the defect may not keep it."], "on_the_method": {"known_error": "This sort of defect wasn't checked systematically, but donors' levels deeper than 0.1 eV were 0.4 eV from measured ones on average, and anion vacancies' 0.6 eV; formation energies were 0.5 eV off for Schottky and Frenkel pairs, nearly all in halides, and a like calculation of neutral oxygen vacancies was 0.8 eV off."}}, "run_times": {"this_property": ["Our DFT code, r²SCAN single point, 2 runs (10 atoms): 8 s (36 k-points) and 19 s (200 k-points) on 4 vCPUs (AMD EPYC 9R45).", "Our DFT code, r²SCAN single point with band energies, 2 runs (10 atoms, 36 k-points): 14 s (bands at 4 k-points) and 42 s (bands at 60 k-points) on 4 vCPUs (Intel Xeon).", "Our DFT code, HSE06 single point (10 atoms, 48 k-points): 87 s on 16 vCPUs (AMD EPYC).", "Our DFT code, r²SCAN single point with band energies (10 atoms, 100 k-points, bands at 4 k-points): 13 s on 4 vCPUs (AMD EPYC).", "Our DFT code, r²SCAN DFPT Γ-point phonons, permittivity and Born charges with their ground state (10 atoms, 64 k-points, 432-point k-mesh for the density and further k-points of its own for the field's response): 2.0 min on 16 vCPUs (AMD EPYC).", "pydefect, finite-size charge corrections, 14 runs: 2 to 3 s each on 4 vCPUs, summing to 29 s.", "Its runs, timed or not, include those on the perfect crystal, and any on an element, but not those behind its hull of competing phases."]}}